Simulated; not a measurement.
{"film": "amorphous InGaZnO₄ of low density (4.75 g/cm³)", "defect": "one added H", "series": "Added H atoms in amorphous InGaZnO₄ of low density (4.75 g/cm³), from site to site", "method": "Plane-wave PAW DFT in our DFT code, at the one k-point (¼, ¼, ¼) and at the film's own fixed lattice. r²SCAN found the structures, with the middle of a smooth cutoff at 330 eV in the searches and then at 540 eV. HSE06, DD-PBE0 and HISS are single points at those structures, at 510 eV. DD-PBE0 has 1/ε∞ = 0.337 of exact exchange, by the film's calculated ε∞, and HISS is a double range-separated hybrid. An even number of electrons was relaxed without spin, and then tested for a lower magnetic state in r²SCAN, but in the hybrids only at saddles with a narrow gap. \"HSE06, relaxed\" is no single point, but has each structure converged again in HSE06. At each charge DFT relaxed starting structures about the site, and for a full shell that stayed there a learned potential proposed more. The lowest form at the site was taken, which needn't be the lowest in the cell. Where hops were searched, it then settled, step by step, into any lower minimum that it reaches with its electrons kept, either over less than 0.2 eV or, if that minimum is no hop away, by a way no higher than its lowest hop. Values are for the settled form unless they say otherwise. H was searched throughout one sphere, of radius 3.5 Å about an O, so its forms lie at different places. At +1 it's a hydroxyl. At −1 it was searched as H⁻ on metal, and separately as a hydroxyl beside two electrons that metals trap within 4.2 Å of the H, and a level takes the lower of those in each method unless it says otherwise. That second search mostly began by drawing two metals together as the O between them made way. It had no learned potential, hops or settling, so how fast its form arises is unknown, and charge 0 wasn't started from it. A formation energy has the Fermi level at the conduction edge, counts O from ½O₂ and H from ½H₂ at rest, and has Kumagai and Oba's correction for a charge's images. A level (q/q′) is the Fermi level at which those charges tie. Levels are counted from the same method's conduction edge in the perfect cell, with its atoms at rest, so a negative one is in the gap and a positive one in the band. That edge is at Γ, from a 2×2×2 mesh. Electrons that spread over more than a quarter of the atoms are the band's, and give no value. Atoms' shares and charges, lengths and harmonic wavenumbers are r²SCAN's. A free energy adds the ideal gas and three modes for each atom that comes or goes, and no other change in the film's vibrations or edges. To see whether the glass itself had relaxed, each full shell's form was undone, with any missing O put back in the best of up to 25 holes. A form one hop away wasn't, and may include such a gain. It's the end of one of the lowest few hops, and others may end lower. In, Ga and Zn count as bonded to O within 2.65, 2.35 and 2.5 Å, and to H within 2.45, 2.2 and 2.25. A bond to O is broken or made if it passes that by 0.15 Å on both sides. Coordinates are in Å from the O, the vacant site, the H or the middle of two H.", "film's_making": "The film is modelled by 8 cubic, periodic and stoichiometric cells of 168 atoms, with no surface and no hydrogen of their own. A learned potential cooled each from a melt, at 10 K/ps from 1,900 to 700 K, in a swollen box that it then released, which left it less dense, with wider voids. r²SCAN relaxed the cells to zero pressure, though a cube keeps a shear stress of about 1 GPa, and aged them: it put a vacancy (neutral, and +2) or a proton at each O, or a hydride beside each metal atom, relaxed, undid that and relaxed again, and kept any form that was over 0.04 eV lower with no O–O or metal–metal bond. A wider search can still find lower ones. A sputtered or ALD film isn't made so, and its structure may differ.", "known_errors": "At 34 sites r²SCAN's search was repeated with twice the effort and another seed. Of their 60 forms, 49 kept their energy within 0.05 eV. Seven came out lower, by up to 0.4 eV (about 30% of r²SCAN's gap), and four higher, by up to 0.75. Forms in five compositions were relaxed again in cells eight times as large, in r²SCAN at the lower cutoff and with no new search. Some bare vacancies then gave their electrons to the band, and fell by 0.4 to 1.5 eV (30% of r²SCAN's gap or more), so the small cell can hold forms that a film wouldn't. They were all three neutral ones whose filled level lay within 0.3 eV of the conduction edge, three of 13 from there to 0.7, and seven of nine at +1 within 0.6, but none of 13 deeper forms. With electrons kept at the defect, 39 levels moved by 0.05 eV (root mean square; 4% of that gap), and 81 formation energies by 0.06, but 20 others, in which more than five atoms move over 0.5 Å, by 0.18 (15%). At the same structures, 16 r²SCAN levels differed in VASP by 0.04 eV, and 40 formation energies by 0.07 (root mean squares; 3 and 5% of the gap). From each method's conduction edge, 29 levels lay on average 0.57 eV higher in r²SCAN than in the RPA with G₀W₀'s edge, and 0.40 higher in HSE06 (19 and 14% of G₀W₀'s gap). DD-PBE0's and HISS's differed from the RPA's by 2 and 5% of it (root mean squares), though their gaps are 17% wider. Those tests were made before the hydroxyl was searched at −1. With about twice the starts its energy stayed within 0.05 eV at 17 of 24 sites, fell at six, by up to 0.3 eV (about 25% of r²SCAN's gap), and rose at one, by 0.4. A site then also starts from the whole cell's other minima, which lowered about one in eight, by a median of 0.3 eV and up to 1.2. Others may be missed by as much. In cells eight times as large, 20 forms with two electrons trapped beside one H were relaxed again too. Five of the nine whose filled level lay over r²SCAN's conduction edge or within 0.3 eV of it gave them to the band, but none of 11 deeper ones. With their electrons kept, their levels moved by 0.05 eV (root mean square; 3% of r²SCAN's gap). With the hydroxyl, 13 r²SCAN levels differed in VASP by 0.02 eV (2% of the gap), and 11 lay on average 0.57 eV over the RPA's, HSE06's 0.36 over, DD-PBE0's 0.04 under and HISS's 0.06 over (19, 12, 1 and 2% of G₀W₀'s gap). The correction for images puts its whole charge at the H, which by a model of two point charges lowers its level by about 0.02 eV.", "lab_check": "We found no measured thermodynamic level or formation energy of this defect in an amorphous film, so those and their trends with composition are unchecked. r²SCAN and HSE06 make H a shallow donor in crystalline ZnO, In₂O₃ and β-Ga₂O₃, as H or muonium is observed to be, while DD-PBE0 and HISS put its (+1/−1) level 0.3 eV under β-Ga₂O₃'s conduction edge. In dense amorphous InGaZnO₄ each method makes the lowest H⁺ stabler than the lowest H⁻ up to the conduction edge, in all eight cells, and in HSE06 no neutral atom was stable at any of 58 sites, as measured carriers and muons imply. A hydroxyl beside two trapped electrons, which was searched after that check, is stabler than the cell's lowest H⁺ at the edge in one of them in DD-PBE0 and HISS, and in none in r²SCAN or HSE06. With no bar set, H⁻'s filled level there (at the 50 or so sites where it stood out from the valence band) was on average 27% shallower in HSE06 than a measured state that grows with H but may be OH's, and 3 to 6% deeper in HISS and DD-PBE0. Five of hydrogen's harmonic wavenumbers in crystalline ZnO and In₂O₃ were 5.3% from measured ones in r²SCAN (root mean square, with the stretches' anharmonicity taken out), which just misses our bar of 5%. HSE06's gap of amorphous InGaZnO₄ is 21% under measured ones, and DD-PBE0's and HISS's are 8 to 9% over.", "cell": {"atoms": "In24 Ga24 Zn24 O96", "side_Å": 13.74, "film's_density_g/cm³": 4.75}, "site": "cell 7, site 130, an O that was chosen at random, apart from its cell's others", "cell's_gap_eV": {"r²SCAN": 1.6, "HSE06": 2.69, "DD-PBE0": 4.22, "HISS": 3.55, "HSE06, relaxed": 2.76}, "calculated_static_permittivity_in_the_correction": 8.0, "charges": [{"charge": "+1", "starting_structures": "51, of which 5 went to another place or bonding", "hydrogen_is": "a hydroxyl", "hydrogen": [{"nearest_O_Å": 0.966, "next_O_Å": 2.37, "between_those_O_Å": 3.22, "nearest_O's_metals": "Ga at 1.81 Å (4 O), Zn at 1.98 Å (4 O)", "Bader_charge_e": 0.62}], "from_the_chosen_site_Å": 2.71, "film's_change": {"furthest_move": "Zn by 1.18 Å", "move_over_0.5_Å": "1 Zn and 3 O", "bonds_broken": "1 In–O and 1 Zn–O", "bonds_made": "2 Zn–O"}, "atoms_within_3.5_Å_xyz": "H 0.00 0.00 0.00; O 0.08 -0.14 0.95; O -1.05 -0.71 -2.01; Ga 0.07 -1.89 1.44; Zn -0.08 1.41 2.17; O -2.12 1.73 -0.04; O 0.46 2.77 0.91; O -0.55 -2.94 0.06; Ga -1.41 -2.42 -1.45; In -2.06 1.24 -2.10; Ga -2.91 0.98 1.40", "H's_wavenumbers_cm⁻¹": [3732, 969, 621], "formation_energy_eV": {"r²SCAN": -1.21, "HSE06": -1.07, "DD-PBE0": -0.48, "HISS": -0.81, "HSE06, relaxed": -1.04}, "of_which_the_images'_correction_in_r²SCAN_eV": 0.12, "to_add_for_a_free_energy_eV": {"for its H, against 0.05 bar of H₂": {"100 °C": 0.45}}}, {"charge": "0", "searched_without": "any start from the hydroxyl beside trapped electrons, which with one electron may be a form too, and the lowest", "starting_structures": "2, of which 1 trapped their charge elsewhere in the film and 1 gave electrons to the conduction band", "no_form": "r²SCAN found none here, and the hybrids weren't tried."}, {"charge": "−1", "searched_as": "H⁻ on metal", "starting_structures": "45, of which 14 went to another place or bonding and 9 gave electrons to the conduction band", "hydrogen_is": "H on metal", "hydrogen": [{"nearest_O_Å": 2.756, "its_metals": "In at 1.80 Å (4 O)", "Bader_charge_e": -0.44}], "from_the_chosen_site_Å": 3.69, "film's_change": {"furthest_move": "In by 0.64 Å", "move_over_0.5_Å": "1 In"}, "atoms_within_3.5_Å_xyz": "H 0.00 0.00 0.00; In -0.84 -1.59 0.18; O -1.98 1.70 -0.88; O 0.95 -2.51 0.75; O -2.06 -1.47 -1.48; O -1.51 1.12 2.27; Ga -0.39 2.44 -1.66; Ga -1.88 2.23 0.83; In 2.68 -1.32 0.61; Zn -2.10 0.27 -2.25; O -1.47 -1.90 2.16; O -0.33 3.29 0.39; O 3.32 0.72 0.53; O 1.45 2.56 -1.78", "H's_wavenumbers_cm⁻¹": [1501, 620, 494], "highest_filled_Kohn–Sham_level_with_over_8%_on_H,_where_near_or_over_the_valence_edge_eV": {"r²SCAN": -1.22, "HSE06": -2.08, "DD-PBE0": -3.52, "HISS": -2.82, "HSE06, relaxed": -2.11}, "formation_energy_eV": {"r²SCAN": 1.04, "HSE06": 0.92, "DD-PBE0": 0.32, "HISS": 0.66, "HSE06, relaxed": 0.89}, "of_which_the_images'_correction_in_r²SCAN_eV": 0.17, "a_lower_form_one_hop_away": {"hop": "from H on metal to a hydroxyl", "barrier_in_r²SCAN_eV": 1.68, "formation_energy_eV": {"r²SCAN": 0.37, "HSE06": 0.21, "DD-PBE0": -0.26, "HISS": 0.14, "HSE06, relaxed": 0.15}}, "to_add_for_a_free_energy_eV": {"for its H, against 0.05 bar of H₂": {"100 °C": 0.27, "250 °C": 0.39}}}, {"charge": "−1", "searched_as": "a hydroxyl beside two trapped electrons", "starting_structures": "96, of which 17 went to another place or bonding, 32 gave electrons to the conduction band and 4 trapped their charge elsewhere in the film, but the structure given came from the searches for H⁻ and its hops", "hydrogen_is": "a hydroxyl", "hydrogen": [{"nearest_O_Å": 1.002, "next_O_Å": 1.59, "between_those_O_Å": 2.55, "nearest_O's_metals": "Ga at 1.88 Å (4 O), In at 2.14 Å (5 O)", "Bader_charge_e": 0.63}], "trapped_electrons": {"of_the_highest_filled_level": "In with 3 O has 51% (and gains 1.00 e)"}, "from_the_chosen_site_Å": 3.06, "film's_change": {"furthest_move": "In by 1.51 Å", "move_over_0.5_Å": "1 In", "bonds_broken": "1 In–O"}, "atoms_within_3.5_Å_xyz": "H 0.00 0.00 0.00; O 0.70 -0.30 -0.65; O -1.17 -0.06 1.07; Ga 0.39 -2.13 -0.97; Zn -0.54 -1.70 1.98; In 2.60 0.70 -0.54; In -2.80 -0.57 -0.57; O -1.42 -2.35 -1.08; Ga -1.54 1.39 2.09; O 2.41 1.18 1.54; O -2.10 0.32 -2.47; Ga 1.51 0.43 2.94; O 1.21 -3.07 0.48; O 1.03 -1.31 2.95", "H's_wavenumbers_cm⁻¹": [2952, 1253, 873], "trapped_electrons'_Kohn–Sham_level_eV": {"r²SCAN": 0.16, "HSE06": -0.21, "DD-PBE0": -1.35, "HISS": -0.48, "HSE06, relaxed": -0.44}, "formation_energy_eV": {"r²SCAN": 0.26, "HSE06": 0.06, "DD-PBE0": -0.4, "HISS": -0.01, "HSE06, relaxed": 0.0}, "of_which_the_images'_correction_in_r²SCAN_eV": 0.18, "to_add_for_a_free_energy_eV": {"for its H, against 0.05 bar of H₂": {"100 °C": 0.43}}, "relaxed_at_+1,_in_r²SCAN_at_the_lower_cutoff": {"over_the_form_given_at_+1_eV": 0.5, "film's_furthest_atom_from_its_first_place_Å": 1.58}}], "level_(+1/−1)_from_the_conduction_edge_eV": {"r²SCAN": 0.74, "HSE06": 0.56, "DD-PBE0": 0.04, "HISS": 0.4, "HSE06, relaxed": 0.52}, "that_level_with_each_form_at_−1_eV": {"searched as H⁻ on metal": {"r²SCAN": 1.13, "HSE06": 1.0, "DD-PBE0": 0.4, "HISS": 0.73, "HSE06, relaxed": 0.96}, "searched as a hydroxyl beside two trapped electrons": {"r²SCAN": 0.74, "HSE06": 0.56, "DD-PBE0": 0.04, "HISS": 0.4, "HSE06, relaxed": 0.52}}, "that_level_with_the_lower_forms_one_hop_away_eV": {"r²SCAN": 0.74, "HSE06": 0.56, "DD-PBE0": 0.04, "HISS": 0.4, "HSE06, relaxed": 0.52}, "stable_charge_at_the_conduction_edge,_before_any_hop": {"r²SCAN": "+1", "HSE06": "+1", "DD-PBE0": "+1", "HISS": "+1", "HSE06, relaxed": "+1"}, "those_methods_agree_on_it": true, "notes": ["At charge +1, the film doesn't go back once the defect is undone, but in r²SCAN stays 0.18 eV over where it began.", "In the first form at −1, it settled outside the places or the bonding that were searched, and the values are for where it went.", "In the second form at −1, in r²SCAN and HSE06, the highest filled level lies over the conduction edge or within 0.3 eV of it, so in a larger cell the band may take its electrons."], "note_on_the_runs": "A run of rough relaxations has up to four, with the time of all and the steps of the longest.", "run_times": ["rough r²SCAN relaxations of a search, in our DFT code, 31 runs (168 to 169 atoms): 74 to 691 s each on 8 vCPUs (AMD EPYC, Intel Xeon).", "relaxations with a learned potential, and not DFT, 2 runs (169 atoms): 4 to 7 s each on one shared H100.", "r²SCAN relaxation and single point, in our DFT code, 4 runs (168 to 169 atoms): 221 to 1,091 s each on 8 vCPUs (AMD EPYC, Intel Xeon).", "single points in HSE06, DD-PBE0, HISS, with the search for lower states, in our DFT code, 3 runs (168 to 169 atoms): 42 to 46 s each on one H200.", "HSE06 relaxation and single point, in our DFT code, 2 runs (168 to 169 atoms): 26 to 32 s each on one H200.", "r²SCAN force constants by finite differences, in our DFT code, 3 runs (169 atoms): 218 to 721 s each on 8 vCPUs (AMD EPYC, Intel Xeon).", "HSE06 relaxation and single point, in our DFT code, 2 runs (169 atoms): 26 to 43 s each on one H100.", "the molecule H₂ in each method, in our DFT code (2 atoms): 55 s on one H200.", "rough r²SCAN relaxations of a search, in our DFT code, 26 runs (168 to 169 atoms): 200 to 3,397 s each on 4 vCPUs (AMD EPYC, Intel Xeon).", "single points in HSE06, DD-PBE0, HISS, with the search for lower states, in our DFT code (169 atoms): 48 s on one H100.", "rough r²SCAN relaxations of a search, in our DFT code (168 atoms): 10 s on one H200.", "r²SCAN relaxation and single point, in our DFT code (168 atoms): 15 s on one H100.", "single points in r²SCAN, HSE06, DD-PBE0, HISS, with the search for lower states, in our DFT code (168 atoms): 132 s on one H200.", "single points in HSE06, with the search for lower states, in our DFT code (168 atoms): 40 s on one H200."]}